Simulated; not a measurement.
{"formula": "Y3Cu4B4C3", "space_group": "I4/mmm", "property": "orbital make-up of the electronic states", "method": {"name": "r²SCAN, with Löwdin's projections of the states", "program": "our DFT code", "known_error": "In our tests on 61 crystals, our DFT code and VASP agreed within 0.05 eV on a centre and 1 point on a share nine times in ten, but another choice of orbitals often changes a share by 10 to 60% of itself, and typically moves a centre by 0.1 eV, or by 0.3 for an early metal's d and 0.7 for a metal's p."}, "notes": ["Our DFT code projects the states on free atoms' orbitals, made orthogonal by Löwdin's method, and our own script averages over energy, so counts and shares are approximate.", "A shell's centre is the mean energy of the middle 80% of its filled states, over all its element's atoms, and its marks are the means around their 10% and 90% points. Its count includes its share of the bonds, so a formally empty shell has one too.", "Energies are from the Fermi level, and states are counted down to −12 eV, or −17 for Y 4d, B 2p and C 2p. A shell may have gaps between its marks, so its centre is a mean and needn't be a level. Weight in a distant band can pull a mark far out, and the centre too.", "Densities of states are of both spins, and are converged to about 5%, except beside narrow peaks and in dips. Those at the Fermi level are averaged over about 0.1 eV, so beside a steep edge they take in its tail.", "The rest of the states lies in shells that aren't named, such as most elements' outer s, or in no orbital, as between the atoms. Most metals' empty p shells aren't projected on, so their neighbours' counts and shares take in part of that weight.", "The d shell of Y is wide enough to take in part of the neighbours' states, so its weight in the filled states and at the Fermi level can be too high."], "structure": {"cell": {"a": 3.557, "c": 26.771}, "sites": [["Y", "2a", 0, 0, 0], ["Y", "4e", 0, 0, 0.2978], ["Cu", "8g", 0, 0.5, 0.1015], ["B", "4e", 0, 0, 0.1529], ["B", "4e", 0, 0, 0.4455], ["C", "2b", 0, 0, 0.5], ["C", "4e", 0, 0, 0.207]], "relaxed_in": "r²SCAN", "starting_structure": "a calculated one from the Open Quantum Materials Database"}, "values": {"filled_shells": {"Y 4d": {"electrons_per_atom": 1.9, "centre_eV": -3.44, "lower_mark_eV": null, "upper_mark_eV": -0.5}, "Cu 3d": {"electrons_per_atom": 9.6, "centre_eV": -3.5, "lower_mark_eV": -5.0, "upper_mark_eV": -2.3}, "B 2p": {"electrons_per_atom": 2.7, "centre_eV": -4.36, "lower_mark_eV": -8.9, "upper_mark_eV": -0.9}, "C 2p": {"electrons_per_atom": 3.3, "centre_eV": -3.67, "lower_mark_eV": -8.0, "upper_mark_eV": -1.5}}, "states_at_the_fermi_level_per_eV_per_atom": 0.24, "mean_states_per_eV_per_atom_in_ranges_from_the_fermi_level": {"−1.5 to 0 eV": 0.3, "−0.3 to 0 eV": 0.27, "0 to 0.3 eV": 0.23, "0 to 1.5 eV": 0.23}, "shares_at_the_fermi_level_percent": {"Y 4d": 32, "B 2p": 31, "Cu 3d": 13, "C 2p": 12, "the rest": 13}, "states_at_the_fermi_level_per_eV_per_atom_of_its_element": {"Y 4d": 0.37, "Cu 3d": 0.11, "B 2p": 0.26, "C 2p": 0.13}}, "ground_state": {"method": "r²SCAN", "program": "our DFT code", "energy_above_hull_meV_per_atom": 47, "magnetic_order": "none"}, "notes_on_the_results": {"notes": ["Part of Y 4d lies far down, among the s bands, which pull its lower mark down to −10.1 eV, so that isn't given as a value.", "Within 1.5 eV of the Fermi level the density of states, per eV and atom and averaged over about 0.1 eV, is highest (0.39) at −0.60 eV. Within 1.5 eV of the Fermi level it is lowest (0.15) at +0.65 eV."]}, "run_times": {"this_property": ["Our DFT code, r²SCAN single point with density of states (14 atoms, 10×10×10 k-mesh, 19×19×19 k-mesh for the density of states): 35 s on 16 vCPUs (AMD EPYC)."]}}